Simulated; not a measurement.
{"formula": "CeAgPb", "space_group": "P6_3mc", "property": "band gap", "method": {"name": "HSE06, without phonons or spin–orbit coupling", "program": "dft", "known_error": "In our tests HSE06 closed several narrow gaps, of up to 0.3 eV, and an optical one of 0.75 eV. A zero can also be false where the real crystal has a lower symmetry."}, "notes": ["The remaining notes are on the crystal's structure and ground state.", "r²SCAN leaves the 4f electron of trivalent Ce at the Fermi level, which can make an insulator a metal. A partly filled 4f shell has several states in r²SCAN, and a calculation can end in one that is up to 0.1 eV per atom above the lowest.", "r²SCAN can give a metal moments that are too large, or that the real one lacks, and can choose the wrong order."], "caution": "The crystal's structure or ground state is in some doubt; see the notes after the results.", "values": {"band_gap_eV": 0.0}, "structure": {"cell": {"a": 4.884, "c": 7.781}, "sites": [["Ce", "2a", 0, 0, 0], ["Ag", "2b", "1/3", "2/3", 0.1944], ["Pb", "2b", "1/3", "2/3", 0.7821]], "relaxed_in": "r²SCAN", "starting_structure": "a calculated one from the Materials Project"}, "ground_state": {"method": "r²SCAN", "program": "dft", "energy_above_hull_meV_per_atom": 0, "band_gap_eV": 0.0, "band_gap_with_spin_orbit_eV": 0.0, "magnetic_order": "antiferromagnetic", "kind_of_order_is_decided_in_this_method": false}, "notes_on_the_results": {"notes": ["The remaining notes are on the crystal's structure and ground state.", "The magnetic order is undecided, since the states that were compared may fill their orbitals differently."]}, "run_times": {"this_property": ["HSE06 single point with band energies (12 atoms, 54 k-points, bands at 6 k-points, spin-polarised): 16 min on 16 vCPUs (Intel Xeon).", "HSE06 single point with band energies (12 atoms, 54 k-points, bands at 6 k-points, spin-polarised): 7.0 min on 32 vCPUs (AMD EPYC).", "PBEsol+U single point, 2 runs (12 atoms, 12 k-points, spin-polarised): 16 to 19 s each on 4 vCPUs (AMD EPYC).", "PBEsol+U search for the lowest filling of the orbitals (12 atoms, 12 k-points, spin-polarised, light settings): 49 s on 4 vCPUs (AMD EPYC).", "Together these used 8.2 vCPU-hours."]}}